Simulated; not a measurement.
{"formula": "(H6IO6)(HSO4)", "space_group": "P-1", "property": "relaxed structure and formation energy", "method": {"name": "r²SCAN+rVV10", "program": "dft", "known_error": "On molecular and organic crystals with hydrogen in our tests, none with a Hubbard U, it put 14 formation energies 0.1 eV per atom below their measured enthalpies, and made volumes 5% too small, on average. Its competing phases and elements may have used any of our builds. Put on one zero, their energies agreed within 0.13 meV per atom in nine of ten, but about one magnetic run in fifty ended in another state."}, "notes": ["The values with spin–orbit coupling rest on a further run, with no atom moved. All the others leave it out.", "The hull is built from a list of measured and predicted phases of these elements, in the same method. Most of those were relaxed by a learned potential and then loosely by DFT, which in a few left the potential's cell as it was.", "The formation energy leaves out zero-point energy, which matters with so much hydrogen.", "The cohesive energy is relative to free atoms, and not to free molecules.", "A label such as H1 counts that element's sites, in the structure's order.", "Our list of phases has no other structure of this formula, so none was compared.", "In a crystal of molecules, the gap in r²SCAN+rVV10 was typically 35 to 45% narrower than by G₀W₀ in our tests."], "structure": {"cell": {"a": 5.677, "b": 5.735, "c": 11.907, "alpha": 87.38, "beta": 86.91, "gamma": 74.36}, "sites": [["H", "2i", 0.0428, 0.3212, 0.3714], ["H", "2i", 0.0513, 0.2441, 0.1518], ["H", "2i", 0.1535, 0.1614, 0.6542], ["H", "2i", 0.2734, 0.6662, 0.094], ["H", "2i", 0.3533, 0.0708, 0.8974], ["H", "2i", 0.4218, 0.7869, 0.4444], ["H", "2i", 0.5103, 0.3144, 0.3592], ["S", "2i", 0.3667, 0.435, 0.7478], ["I", "1a", 0, 0, 0], ["I", "1b", 0, 0, 0.5], ["O", "2i", 0.0001, 0.8901, 0.3546], ["O", "2i", 0.1054, 0.6891, 0.0688], ["O", "2i", 0.116, 0.5892, 0.7422], ["O", "2i", 0.134, 0.2472, 0.4395], ["O", "2i", 0.1684, 0.13, 0.1019], ["O", "2i", 0.289, 0.9272, 0.9073], ["O", "2i", 0.324, 0.8013, 0.518], ["O", "2i", 0.4043, 0.2375, 0.6674], ["O", "2i", 0.4366, 0.3473, 0.8602], ["O", "2i", 0.4528, 0.4111, 0.2904]], "relaxed_in": "r²SCAN+rVV10", "before_relaxation": {"source": "a measured one from the Crystallography Open Database", "space_group": "P-1", "cell": {"a": 5.722, "b": 5.903, "c": 12.19, "alpha": 86.42, "beta": 85.84, "gamma": 73.61}, "sites": [["H", "2i", 0.047, 0.283, 0.3782], ["H", "2i", 0.061, 0.233, 0.1305], ["H", "2i", 0.123, 0.1781, 0.6393], ["H", "2i", 0.237, 0.694, 0.0924], ["H", "2i", 0.332, 0.033, 0.8986], ["H", "2i", 0.4021, 0.7973, 0.4599], ["H", "2i", 0.495, 0.33, 0.3414], ["S", "2i", 0.3618, 0.4376, 0.7428], ["I", "1a", 0, 0, 0], ["I", "1b", 0, 0, 0.5], ["O", "2i", 0.0036, 0.8801, 0.3622], ["O", "2i", 0.1129, 0.7057, 0.073], ["O", "2i", 0.1161, 0.5966, 0.7458], ["O", "2i", 0.129, 0.2349, 0.4324], ["O", "2i", 0.1592, 0.1396, 0.0928], ["O", "2i", 0.2857, 0.9285, 0.9083], ["O", "2i", 0.3212, 0.8118, 0.5192], ["O", "2i", 0.3873, 0.2628, 0.6587], ["O", "2i", 0.4381, 0.3317, 0.8488], ["O", "2i", 0.4552, 0.417, 0.2929]]}}, "values": {"formation_energy_eV_per_atom": -0.917, "energy_above_hull_meV_per_atom": 37, "cohesive_energy_eV_per_atom": 3.52, "band_gap_eV": 3.39, "gap_is_direct": true, "least_direct_gap_eV": 3.39, "density_g_per_cm3": 2.91, "volume_Å3_per_atom": 9.8, "magnetic_order": "none", "formation_energy_with_spin_orbit_eV_per_atom": -0.913, "band_gap_with_spin_orbit_eV": 3.4, "least_direct_gap_with_spin_orbit_eV": 3.4, "dimensions_of_bonding": 0, "is_polar": false, "nearest_neighbours_Å": {"H–O": 0.99, "S–O": 1.45, "I–O": 1.87}, "neighbours": {"H1, H2, H3, H4 and H6": "1 O at 0.99 to 1.01 Å, facing 1 O at 1.60 to 1.74 Å (O–H···O 169 to 179°)", "H5 and H7": "1 O at 0.99 Å, facing 1 O at 1.78 to 1.80 Å (O–H···O 162 to 170°)", "S": "4 O at 1.45 to 1.56 Å", "I1 and I2": "6 O at 1.87 to 1.90 Å [IO₆ octahedron]", "O1, O2, O4, O5, O6 and O7": "1 H at 0.99 to 1.01 Å and 1 I at 1.87 to 1.90 Å", "O3, O8 and O9": "1 S at 1.45 to 1.48 Å", "O10": "1 H at 0.99 Å and 1 S at 1.56 Å"}, "lowest_mixture_of_other_formulas": [{"formula": "(H5O2)2(SO4)", "space_group": "P-42_1c", "share_of_atoms": 0.444, "formation_energy_eV_per_atom": -1.153, "structure_is_from": "the Materials Project"}, {"formula": "(H3O)HSO4", "space_group": "P2_1/c", "share_of_atoms": 0.292, "formation_energy_eV_per_atom": -1.214, "structure_is_from": "the Materials Project"}, {"formula": "HI3O8", "space_group": "P2_1/c", "share_of_atoms": 0.21, "formation_energy_eV_per_atom": -0.397, "structure_is_from": "the Materials Project"}, {"formula": "O2", "space_group": "C2/m", "share_of_atoms": 0.053, "formation_energy_eV_per_atom": -0.068, "structure_is_from": "the Materials Project"}], "energy_above_that_mixture_meV_per_atom": 37}, "measured": ["Measured at an unlisted temperature: a = 5.722 Å, b = 5.903 Å, c = 12.190 Å, α = 86.42°, β = 85.84° and γ = 73.61° (Kraft and Jansen, Chemische Berichte 126, 2415, 1993; COD 1536943). The relaxed volume is 5.3% smaller. In the measured cell, the relaxed fractional coordinates put every atom but H within 0.19 Å of its measured place, and every H within 0.29 Å. A measured place of H is often rough, above all where it was found with X-rays, which hardly see H and put it too near the atom that it is bonded to.", "Measured: volume 10.36 Å³/atom (diffraction)."], "notes_on_the_results": {"notes": ["DFT reaches this structure both by itself and after a learned potential has taken the relaxation's first steps. No distortion of lower symmetry was looked for, except any that an order of spins or orbitals brings, so the crystal may be unstable against one.", "Its volume ends 5% smaller than in the measured structure from which it began. The calculation leaves out thermal and zero-point expansion.", "The strongest bonds, judged by their lengths, form separate H₆IO₆ and HSO₄ groups, and the shortest contact between those is H–O at 1.60 Å. Between atoms other than H it is O–O at 2.61 Å.", "The formation energy is relative to H₂ molecules, orthorhombic S₈, solid I₂ and O₂ molecules.", "The relaxed crystal is itself among the listed phases, one from the Materials Project, and the Materials Project or the COD lists a sample in its space group.", "No moments survive from a start with parallel spins.", "The band gap is direct, at Γ."]}, "run_times": {"relaxation_and_ground_state": ["The learned potential PET-MAD, first guess at the structure, which DFT may not use (38 atoms): 17 s on 4 vCPUs (Intel Xeon).", "r²SCAN+rVV10 single point, 3 runs (38 atoms): from 7 s (18 k-points) to 13 s (24 k-points, spin-polarised) on 16 vCPUs (Intel Xeon), summing to 33 s.", "r²SCAN+rVV10 relaxation, 4 runs (38 atoms): from 8 s (18 k-points, 6 steps) to 31 s (24 k-points, 11 steps) on 16 vCPUs (Intel Xeon), summing to 88 s.", "r²SCAN+rVV10 single point with band energies, 2 runs (38 atoms, 24 k-points): 11 s (bands at 76 k-points) and 12 s (bands at 24 k-points) on 16 vCPUs (Intel Xeon).", "r²SCAN+rVV10+SOC single point with band energies (38 atoms, 18 k-points, bands at 11 k-points): 45 s on 16 vCPUs (Intel Xeon).", "Together these used 52 vCPU-minutes."]}}